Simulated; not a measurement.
{"formula": "LaRhO3", "space_group": "Pnma", "property": "shifts of the vibrations at Γ with pressure", "method": {"name": "harmonic modes at Γ, from force constants by perturbation theory in r²SCAN, in cells with 2% less and more volume, with the shape and atoms relaxed", "program": "The DFT code, with our own scripts for the modes and their slopes", "known_error": "In our tests on 14 insulators without moments, half of 62 measured slopes, all under 10 cm⁻¹ per GPa, were met within 0.4, and nine in ten within 1.1."}, "notes": ["A Grüneisen parameter is −d ln ν/d ln V, and a slope is that times the frequency over the bulk modulus, both at zero pressure and 0 K.", "In our tests, two codes' Grüneisen parameters differed by up to 0.15 for lines above 170 cm⁻¹, and mostly by up to 0.4 for those from 90 to 150, and none under 90 was compared. For a line near 90 cm⁻¹ that pressure softens fast, they were −5.9 and −4.4.", "Polar modes are taken at their transverse frequencies."], "caution": "The crystal's structure or ground state is in some doubt; see the notes after the results.", "structure": {"cell": {"a": 5.751, "b": 7.904, "c": 5.516}, "sites": [["La", "4c", 0.0616, 0.25, 0.4843], ["Rh", "4a", 0, 0, 0], ["O", "4c", 0.4759, 0.25, 0.5966], ["O", "8d", 0.2004, 0.5493, 0.6951]], "relaxed_in": "r²SCAN", "starting_structure": "a measured one from the Crystallography Open Database"}, "values": {"highest_mode_slope_cm-1_per_GPa": 6.7, "highest_mode_gruneisen_parameter": 2.11, "least_gruneisen_parameter_of_modes_from_50_cm-1": -0.91, "modes": [{"frequency_cm-1": 80, "symmetry": "Au", "allowed_in": "neither Raman nor infrared", "gruneisen_parameter": 2.2, "slope_cm-1_per_GPa": 0.9, "kinetic_energy_and_motion": "La 79%"}, {"frequency_cm-1": 91, "symmetry": "Ag", "allowed_in": "Raman", "gruneisen_parameter": 0.3, "slope_cm-1_per_GPa": 0.1, "kinetic_energy_and_motion": "La 93%"}, {"frequency_cm-1": 97, "symmetry": "B2g", "allowed_in": "Raman", "gruneisen_parameter": 1.3, "slope_cm-1_per_GPa": 0.7, "kinetic_energy_and_motion": "La 96%"}, {"frequency_cm-1": 118, "symmetry": "B3u", "allowed_in": "infrared", "gruneisen_parameter": 1.3, "slope_cm-1_per_GPa": 0.8, "kinetic_energy_and_motion": "La 76%, Rh 17%"}, {"frequency_cm-1": 129, "symmetry": "B1u", "allowed_in": "infrared", "gruneisen_parameter": 1.1, "slope_cm-1_per_GPa": 0.8, "kinetic_energy_and_motion": "La 76%, Rh 19%"}, {"frequency_cm-1": 135, "symmetry": "Au", "allowed_in": "neither Raman nor infrared", "gruneisen_parameter": 0.8, "slope_cm-1_per_GPa": 0.6, "kinetic_energy_and_motion": "Rh 64%, La 19%, O 16%"}, {"frequency_cm-1": 137, "symmetry": "B3g", "allowed_in": "Raman", "gruneisen_parameter": 2.0, "slope_cm-1_per_GPa": 1.5, "kinetic_energy_and_motion": "La 98%"}, {"frequency_cm-1": 144, "symmetry": "B2u", "allowed_in": "infrared", "gruneisen_parameter": 1.5, "slope_cm-1_per_GPa": 1.1, "kinetic_energy_and_motion": "Rh 51%, La 31%, O 18%"}, {"frequency_cm-1": 145, "symmetry": "B1u", "allowed_in": "infrared", "gruneisen_parameter": 1.3, "slope_cm-1_per_GPa": 1.0, "kinetic_energy_and_motion": "La 48%, Rh 41%"}, {"frequency_cm-1": 146, "symmetry": "Ag", "allowed_in": "Raman", "gruneisen_parameter": 1.6, "slope_cm-1_per_GPa": 1.2, "kinetic_energy_and_motion": "La 93%"}, {"frequency_cm-1": 146, "symmetry": "B2u", "allowed_in": "infrared", "gruneisen_parameter": 1.1, "slope_cm-1_per_GPa": 0.8, "kinetic_energy_and_motion": "Rh 67%, La 18%"}, {"frequency_cm-1": 153, "symmetry": "B3u", "allowed_in": "infrared", "gruneisen_parameter": 0.9, "slope_cm-1_per_GPa": 0.7, "kinetic_energy_and_motion": "Rh 47%, La 46%"}, {"frequency_cm-1": 159, "symmetry": "B1g", "allowed_in": "Raman", "gruneisen_parameter": 2.2, "slope_cm-1_per_GPa": 1.8, "kinetic_energy_and_motion": "La 73%, O 27%"}, {"frequency_cm-1": 160, "symmetry": "B2g", "allowed_in": "Raman", "gruneisen_parameter": 0.8, "slope_cm-1_per_GPa": 0.7, "kinetic_energy_and_motion": "La 98%"}, {"frequency_cm-1": 165, "symmetry": "Au", "allowed_in": "neither Raman nor infrared", "gruneisen_parameter": 0.3, "slope_cm-1_per_GPa": 0.3, "kinetic_energy_and_motion": "Rh 84%, O 16%"}, {"frequency_cm-1": 214, "symmetry": "B3u", "allowed_in": "infrared", "gruneisen_parameter": 1.98, "slope_cm-1_per_GPa": 2.2, "kinetic_energy_and_motion": "Rh 87%"}, {"frequency_cm-1": 216, "symmetry": "B1g", "allowed_in": "Raman", "gruneisen_parameter": 0.88, "slope_cm-1_per_GPa": 1.0, "kinetic_energy_and_motion": "O 81%, La 19%"}, {"frequency_cm-1": 219, "symmetry": "Ag", "allowed_in": "Raman", "gruneisen_parameter": 1.09, "slope_cm-1_per_GPa": 1.2, "kinetic_energy_and_motion": "O 94%"}, {"frequency_cm-1": 239, "symmetry": "B1u", "allowed_in": "infrared", "gruneisen_parameter": 1.93, "slope_cm-1_per_GPa": 2.4, "kinetic_energy_and_motion": "Rh 80%"}, {"frequency_cm-1": 240, "symmetry": "Au", "allowed_in": "neither Raman nor infrared", "gruneisen_parameter": 1.35, "slope_cm-1_per_GPa": 1.7, "kinetic_energy_and_motion": "O 93%"}, {"frequency_cm-1": 245, "symmetry": "B2g", "allowed_in": "Raman", "gruneisen_parameter": 0.05, "slope_cm-1_per_GPa": 0.1, "kinetic_energy_and_motion": "O 99%"}, {"frequency_cm-1": 248, "symmetry": "B3u", "allowed_in": "infrared", "gruneisen_parameter": 1.64, "slope_cm-1_per_GPa": 2.1, "kinetic_energy_and_motion": "Rh 61%, La 26%"}, {"frequency_cm-1": 248, "symmetry": "B3g", "allowed_in": "Raman", "gruneisen_parameter": 0.98, "slope_cm-1_per_GPa": 1.3, "kinetic_energy_and_motion": "O 99%"}, {"frequency_cm-1": 250, "symmetry": "B2u", "allowed_in": "infrared", "gruneisen_parameter": 0.99, "slope_cm-1_per_GPa": 1.3, "kinetic_energy_and_motion": "O 78%, Rh 21%"}, {"frequency_cm-1": 250, "symmetry": "B2u", "allowed_in": "infrared", "gruneisen_parameter": 1.31, "slope_cm-1_per_GPa": 1.7, "kinetic_energy_and_motion": "Rh 87%"}, {"frequency_cm-1": 255, "symmetry": "B1u", "allowed_in": "infrared", "gruneisen_parameter": 1.02, "slope_cm-1_per_GPa": 1.4, "kinetic_energy_and_motion": "O 95%"}, {"frequency_cm-1": 258, "symmetry": "Au", "allowed_in": "neither Raman nor infrared", "gruneisen_parameter": 1.38, "slope_cm-1_per_GPa": 1.9, "kinetic_energy_and_motion": "Rh 94%"}, {"frequency_cm-1": 268, "symmetry": "B1u", "allowed_in": "infrared", "gruneisen_parameter": 1.18, "slope_cm-1_per_GPa": 1.7, "kinetic_energy_and_motion": "Rh 80%"}, {"frequency_cm-1": 269, "symmetry": "Ag", "allowed_in": "Raman", "gruneisen_parameter": -0.91, "slope_cm-1_per_GPa": -1.3, "kinetic_energy_and_motion": "O 95%"}, {"frequency_cm-1": 289, "symmetry": "B3u", "allowed_in": "infrared", "gruneisen_parameter": 0.42, "slope_cm-1_per_GPa": 0.6, "kinetic_energy_and_motion": "O 93%"}, {"frequency_cm-1": 321, "symmetry": "B3u", "allowed_in": "infrared", "gruneisen_parameter": 0.01, "slope_cm-1_per_GPa": 0.0, "kinetic_energy_and_motion": "O 89%"}, {"frequency_cm-1": 345, "symmetry": "B2g", "allowed_in": "Raman", "gruneisen_parameter": 0.18, "slope_cm-1_per_GPa": 0.3, "kinetic_energy_and_motion": "O 98%"}, {"frequency_cm-1": 346, "symmetry": "B1u", "allowed_in": "infrared", "gruneisen_parameter": -0.38, "slope_cm-1_per_GPa": -0.7, "kinetic_energy_and_motion": "O 88%"}, {"frequency_cm-1": 373, "symmetry": "Ag", "allowed_in": "Raman", "gruneisen_parameter": 1.33, "slope_cm-1_per_GPa": 2.6, "kinetic_energy_and_motion": "O 98%"}, {"frequency_cm-1": 392, "symmetry": "B1g", "allowed_in": "Raman", "gruneisen_parameter": 1.39, "slope_cm-1_per_GPa": 2.9, "kinetic_energy_and_motion": "O 92%"}, {"frequency_cm-1": 408, "symmetry": "B2g", "allowed_in": "Raman", "gruneisen_parameter": 1.25, "slope_cm-1_per_GPa": 2.7, "kinetic_energy_and_motion": "O 97%"}, {"frequency_cm-1": 427, "symmetry": "Ag", "allowed_in": "Raman", "gruneisen_parameter": 1.19, "slope_cm-1_per_GPa": 2.7, "kinetic_energy_and_motion": "O 99%"}, {"frequency_cm-1": 431, "symmetry": "B3g", "allowed_in": "Raman", "gruneisen_parameter": 1.22, "slope_cm-1_per_GPa": 2.8, "kinetic_energy_and_motion": "O 99%"}, {"frequency_cm-1": 462, "symmetry": "Au", "allowed_in": "neither Raman nor infrared", "gruneisen_parameter": 1.3, "slope_cm-1_per_GPa": 3.1, "kinetic_energy_and_motion": "O 92%"}, {"frequency_cm-1": 463, "symmetry": "B2u", "allowed_in": "infrared", "gruneisen_parameter": 1.54, "slope_cm-1_per_GPa": 3.7, "kinetic_energy_and_motion": "O 95%; stretches Rh–O"}, {"frequency_cm-1": 470, "symmetry": "B3u", "allowed_in": "infrared", "gruneisen_parameter": 1.56, "slope_cm-1_per_GPa": 3.9, "kinetic_energy_and_motion": "O 89%; stretches Rh–O"}, {"frequency_cm-1": 473, "symmetry": "B1u", "allowed_in": "infrared", "gruneisen_parameter": 1.36, "slope_cm-1_per_GPa": 3.4, "kinetic_energy_and_motion": "O 95%"}, {"frequency_cm-1": 482, "symmetry": "B2g", "allowed_in": "Raman", "gruneisen_parameter": 0.99, "slope_cm-1_per_GPa": 2.5, "kinetic_energy_and_motion": "O 100%"}, {"frequency_cm-1": 489, "symmetry": "B3u", "allowed_in": "infrared", "gruneisen_parameter": 1.97, "slope_cm-1_per_GPa": 5.0, "kinetic_energy_and_motion": "O 87%; stretches Rh–O"}, {"frequency_cm-1": 502, "symmetry": "B1u", "allowed_in": "infrared", "gruneisen_parameter": 1.46, "slope_cm-1_per_GPa": 3.8, "kinetic_energy_and_motion": "O 87%; stretches Rh–O"}, {"frequency_cm-1": 503, "symmetry": "Au", "allowed_in": "neither Raman nor infrared", "gruneisen_parameter": 2.89, "slope_cm-1_per_GPa": 7.6, "kinetic_energy_and_motion": "O 85%, Rh 15%; stretches Rh–O"}, {"frequency_cm-1": 508, "symmetry": "B2u", "allowed_in": "infrared", "gruneisen_parameter": 2.66, "slope_cm-1_per_GPa": 7.1, "kinetic_energy_and_motion": "O 85%; stretches Rh–O"}, {"frequency_cm-1": 520, "symmetry": "B1u", "allowed_in": "infrared", "gruneisen_parameter": 2.16, "slope_cm-1_per_GPa": 5.9, "kinetic_energy_and_motion": "O 89%; stretches Rh–O"}, {"frequency_cm-1": 536, "symmetry": "Au", "allowed_in": "neither Raman nor infrared", "gruneisen_parameter": 2.55, "slope_cm-1_per_GPa": 7.2, "kinetic_energy_and_motion": "O 84%, Rh 16%; stretches Rh–O"}, {"frequency_cm-1": 541, "symmetry": "B2u", "allowed_in": "infrared", "gruneisen_parameter": 2.43, "slope_cm-1_per_GPa": 6.9, "kinetic_energy_and_motion": "O 80%, Rh 20%; stretches Rh–O"}, {"frequency_cm-1": 543, "symmetry": "B3u", "allowed_in": "infrared", "gruneisen_parameter": 1.53, "slope_cm-1_per_GPa": 4.4, "kinetic_energy_and_motion": "O 85%; stretches Rh–O"}, {"frequency_cm-1": 563, "symmetry": "B1g", "allowed_in": "Raman", "gruneisen_parameter": 2.38, "slope_cm-1_per_GPa": 7.0, "kinetic_energy_and_motion": "O 100%; stretches Rh–O"}, {"frequency_cm-1": 565, "symmetry": "Ag", "allowed_in": "Raman", "gruneisen_parameter": 2.35, "slope_cm-1_per_GPa": 7.0, "kinetic_energy_and_motion": "O 100%; stretches Rh–O"}, {"frequency_cm-1": 567, "symmetry": "B3g", "allowed_in": "Raman", "gruneisen_parameter": 2.33, "slope_cm-1_per_GPa": 6.9, "kinetic_energy_and_motion": "O 100%; stretches Rh–O"}, {"frequency_cm-1": 573, "symmetry": "B2g", "allowed_in": "Raman", "gruneisen_parameter": 2.25, "slope_cm-1_per_GPa": 6.8, "kinetic_energy_and_motion": "O 100%; stretches Rh–O"}, {"frequency_cm-1": 600, "symmetry": "B3g", "allowed_in": "Raman", "gruneisen_parameter": 2.15, "slope_cm-1_per_GPa": 6.8, "kinetic_energy_and_motion": "O 100%; stretches Rh–O"}, {"frequency_cm-1": 604, "symmetry": "B1g", "allowed_in": "Raman", "gruneisen_parameter": 2.11, "slope_cm-1_per_GPa": 6.7, "kinetic_energy_and_motion": "O 100%; stretches Rh–O"}], "bulk_modulus_GPa": 191, "percent_change_of_axes_for_1_percent_of_volume": {"a": 0.43, "b": 0.28, "c": 0.29}}, "ground_state": {"method": "r²SCAN", "program": "dft", "energy_above_hull_meV_per_atom": 0, "magnetic_order": "none"}, "notes_on_the_results": {"notes": ["A separate calculation of its harmonic spectrum, by frozen waves, found no imaginary mode at its own wavevectors.", "The remaining notes are on the crystal's structure and ground state.", "Learned potentials relaxed some other structures of this formula and put them higher, and DFT didn't calculate them, so one may still be lower.", "In our tests on compounds of Rh, Ir, Pd, Pt or Au with oxygen or a halogen, so narrow a gap in r²SCAN was typically 45 to 65% narrower than HSE06's, which may itself be too wide."]}, "run_times": {"this_property": ["r²SCAN relaxation in a fixed cell, 8 runs (20 atoms, 150 k-points): from 10 s (2 steps) to 20 s (4 steps) on 16 vCPUs (AMD EPYC), summing to 1.9 min.", "r²SCAN DFPT Γ-point phonons with their ground state, 3 runs (20 atoms, 96 k-points): 91 s to 2.1 min each on 16 vCPUs (Intel Xeon), summing to 5.6 min.", "Together these used 2.0 vCPU-hours."]}}